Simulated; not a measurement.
{"formula": "AgCuHgSiSe4", "space_group": "I-4", "property": "band gap", "method": {"name": "HSE06, without phonons or spin–orbit coupling, but for the values that name the coupling", "program": "dft", "known_error": "In our tests on 80 compounds of Cu or Ag, HSE06 missed the measured gap by 0.35 eV on average, and was usually too narrow."}, "notes": ["The change that spin–orbit coupling makes to the gap is from HSE06 made self-consistent with it.", "The remaining notes are on the crystal's structure and ground state.", "The ground state's two gaps alone don't show whether spin–orbit coupling has inverted the bands."], "values": {"band_gap_eV": 0.85, "gap_type": "direct", "valence_top_at": "Γ", "conduction_bottom_at": "Γ", "least_direct_gap_eV": 0.85, "band_gap_with_spin_orbit_eV": 0.78, "least_direct_gap_with_spin_orbit_eV": 0.78}, "structure": {"cell": {"a": 5.863, "c": 11.213}, "sites": [["Ag", "2a", 0, 0, 0], ["Cu", "2b", 0, 0, 0.5], ["Hg", "2c", 0, 0.5, 0.25], ["Si", "2d", 0, 0.5, 0.75], ["Se", "8g", 0.2034, 0.2641, 0.625]], "relaxed_in": "r²SCAN", "starting_structure": "a calculated one from the Open Quantum Materials Database"}, "ground_state": {"method": "r²SCAN", "program": "dft", "energy_above_hull_meV_per_atom": 8, "band_gap_eV": 0.17, "band_gap_with_spin_orbit_eV": 0.13, "magnetic_order": "none"}, "run_times": {"this_property": ["HSE06 single point with band energies, 2 runs (8 atoms, 75 k-points): 43 s (bands at 3 k-points) and 83 s (bands at 2 k-points) on 16 vCPUs (AMD EPYC).", "HSE06 single point (8 atoms, 75 k-points): 56 s on 16 vCPUs (Intel Xeon).", "HSE06+SOC single point (8 atoms, 75 k-points): 4.7 min on 16 vCPUs (Intel Xeon).", "HSE06+SOC single point with band energies (8 atoms, 75 k-points, bands at 3 k-points): 7.1 min on 32 vCPUs (Intel Xeon).", "Together these used 5.8 vCPU-hours."]}}